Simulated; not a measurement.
{"material": "amorphous As₄₅Ge₁₄S₂₃.₄Te₁₇.₆", "family": "chalcogenide glasses", "design": {"Ge": 14, "As": 45, "Sb": 0, "Si": 0, "Ga": 0, "chalcogens": {"S": 57, "Te": 43}}, "nominal_atomic_percent": {"As": 45, "Ge": 14, "S": 23.37, "Te": 17.63}, "method": "A learned potential (a NEP fitted to r²SCAN-D3) cooled 16 melts of about 400 atoms from 1400 K at 0.5 K/ps in LAMMPS. The melts were cooled under 0.1 GPa, which was then released. The densities and neighbours are the potential's, at 300 K, over the 16 that stayed amorphous. The mean coordination counts an atom's neighbours, which lie within 1.18 times the sum of the covalent radii. The neighbours are counted in the same way. The rest are means over small cells, which the potential quenched faster. r²SCAN-D3 in the DFT code relaxed the atoms without spin, in a cell whose volume the potential had set, and HSE06 was run on the result. A gap lies between a cell's highest filled and lowest empty levels at Γ. The gap without tail states leaves about four orbitals per hundred atoms out of each band. The formation energy is from the elements' crystals, with no correction. The quench is many orders of magnitude faster than any real melt's, and the glass has no hydrogen or pores, so a deposited film may be denser or lighter. This composition may crystallise or unmix when it is really melted. In tests r²SCAN-D3 lowered the potential's resting cells by 20 to 75 meV/atom, so the potential's structures are approximate.", "check_against_measurements": {"summary": "This method's density was compared with 44 bulk chalcogenide glasses. It was 5% low on average and 12% low at worst, and a change between any two was off by 4.4% (root mean square). Between like glasses of one series it did no better than keeping the volume of an atom constant. The error follows the composition, for a reason that is unchecked. Ge–As–Se glasses with at most 25% Ge and at least 60% Se were 6 to 10% too light and GeS₂ 12%, while selenides with 33 to 40% Ge were within 2%, glasses with Ga within about 3%, and tellurides 0 to 5% too light. The number density is the same quantity over the known mean mass, so it has the same errors. No deposited film was compared, and nor was any gap, formation energy or coordination number.", "properties": {"density": {"bar": "met", "least_change_taken_as_resolved": "13%"}, "number density": {"bar": "met", "least_change_taken_as_resolved": "13%"}}}, "density_g_per_cm3": {"mean": 4.236, "standard_error": 0.01}, "atoms_per_nm3": {"mean": 34.536, "standard_error": 0.081}, "mean_coordination": {"mean": 2.761, "standard_error": 0.003}, "formation_energy_ev_per_atom": {"mean": 0.004, "standard_error": 0.005}, "r2scan_gap_ev": {"mean": 0.599, "standard_error": 0.057}, "r2scan_gap_without_tail_states_ev": {"mean": 1.372, "standard_error": 0.059}, "hse06_gap_ev": {"mean": 0.919, "standard_error": 0.063}, "hse06_gap_without_tail_states_ev": {"mean": 1.786, "standard_error": 0.064}, "each_glass_density_g_per_cm3": [4.28, 4.196, 4.245, 4.173, 4.28, 4.213, 4.239, 4.202, 4.216, 4.255, 4.201, 4.308, 4.247, 4.225, 4.206, 4.292], "neighbours": {"As": {"As": {"number": 1.892, "distance_angstrom": 2.513}, "Ge": {"number": 0.287, "distance_angstrom": 2.484}, "S": {"number": 0.348, "distance_angstrom": 2.283}, "Te": {"number": 0.504, "distance_angstrom": 2.67}}, "Ge": {"As": {"number": 0.924, "distance_angstrom": 2.484}, "Ge": {"number": 0.1, "distance_angstrom": 2.576}, "S": {"number": 2.203, "distance_angstrom": 2.26}, "Te": {"number": 0.73, "distance_angstrom": 2.645}}, "S": {"As": {"number": 0.67, "distance_angstrom": 2.283}, "Ge": {"number": 1.32, "distance_angstrom": 2.26}, "Te": {"number": 0.006, "distance_angstrom": 2.537}}, "Te": {"As": {"number": 1.287, "distance_angstrom": 2.67}, "Ge": {"number": 0.58, "distance_angstrom": 2.645}, "S": {"number": 0.008, "distance_angstrom": 2.537}, "Te": {"number": 0.257, "distance_angstrom": 2.88}}}, "small_cells": {"asked": 6, "relaxed": 6, "with_hse06": 6, "whose_relaxation_ended_early": 0, "with_crystalline_order": 0}, "run_times": ["a learned potential's quench at 0.5 K/ps in LAMMPS, 4 melts to a run, 4 runs (399 to 401 atoms): 7,708 to 8,083 s each on 4 vCPUs (AMD EPYC).", "a learned potential's quench of 6 small cells in LAMMPS (80 atoms): 286 s on 4 vCPUs (AMD EPYC).", "r²SCAN-D3 relaxation, 6 runs (79 to 81 atoms): 65 to 257 s each on 16 vCPUs (AMD EPYC, Intel Xeon).", "r²SCAN-D3 single point, 6 runs (79 to 81 atoms): 8 to 16 s each on 16 vCPUs (AMD EPYC, Intel Xeon).", "HSE06 single point, 6 runs (79 to 81 atoms): 23 to 39 s each on 16 vCPUs (AMD EPYC)."]}